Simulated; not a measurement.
{"formula": "FrPd2Sb", "space_group": "Pmmn", "property": "optical response and colour of a metal", "method": {"name": "r²SCAN+rVV10", "program": "dft", "known_error": "In our tests on 21 metals, its reflectance near 633 nm missed the measured one by 4 percentage points in the median, but by 19 to 28 in copper, TiN and AuAl₂, and in an earlier test by 38 in VN."}, "notes": ["The spectrum is that of independent particles, without local fields or spin–orbit coupling. The free electrons' damping isn't calculated, but taken as 0.1 eV. The transitions between bands are smeared by 0.1 eV, and their lifetimes, which would smooth peaks and dips, are left out.", "The lowest plasmon is taken as the first energy at which ε₁ rises through zero with an ε₂ under 2, or under 5 if that zero is sharp. The strongest peak of energy loss can lie far higher. Over 8 eV ε₁ often grazes zero, so the plasmon can be many eV wide, and another zero could have counted. Its energy hasn't been tested against measurement.", "The remaining notes are on the crystal's structure and ground state.", "Nearly all the compounds of Fr from which the hull is built are copies of like elements' compounds, so a missing competing phase is likelier than usual."], "structure": {"origin_choice": 2, "cell": {"a": 4.583, "b": 7.346, "c": 6.994}, "sites": [["Fr", "2a", 0.25, 0.25, 0.1107], ["Pd", "4e", 0.25, 0.0625, 0.5899], ["Sb", "2b", 0.25, 0.75, 0.3998]], "relaxed_in": "r²SCAN+rVV10", "starting_structure": "a guess, made by putting other elements into another crystal's structure, with its cell estimated from like compounds, by learned potentials and a fit to DFT's volumes"}, "values": {"unscreened_plasma_energy_of_free_electrons_eV": 3.73, "least_unscreened_plasma_energy_over_polarisations_eV": 0.81, "polarisation_of_plasmon_and_onset": "along b", "lowest_plasmon_eV": 14.3, "interband_onset_eV": null, "reflectance_percent": {"450 nm": 40, "550 nm": 34, "633 nm": 41, "650 nm": 41}, "permittivity_at_633_nm": {"ε1": 2.3, "ε2": 5.1}, "dip_in_reflectance": {"wavelength_nm": 520, "reflectance_percent": 33}, "interband_ε2": {"0.5 eV": 8.5, "0.75 eV": 11, "1 eV": 14, "1.25 eV": 9.2, "1.5 eV": 5.2, "2 eV": 4.9, "3 eV": 7.4, "5 eV": 4.3}, "colour_CIELAB": {"L*": 66, "a*": 8, "b*": -3, "C*": 8}, "sunlight_absorbed_by_an_opaque_piece_percent": 55, "daylight_through_a_10_nm_film_percent": 51, "width_of_hyperbolic_range_eV": 1.59, "absorption_of_a_small_sphere_in_water_um2_per_um3": {"400 to 700 nm": 24, "700 to 1350 nm": 8.2}, "mean_interband_ε2_from_800_to_2500_nm": 10}, "ground_state": {"method": "r²SCAN+rVV10", "program": "dft", "energy_above_hull_meV_per_atom": 0, "magnetic_order": "none"}, "notes_on_the_results": {"notes": ["A reflectance is a flat surface's at normal incidence, and the colour is that of its mirror reflection in daylight. They and ε are means over polarisations. The film is free-standing, and the sunlight is AM1.5G. The sphere is far smaller than the wavelength, and a value for a range is a mean over photon energy. The dip is the lowest clear local minimum from 390 to 750 nm, and its place is only rough.", "The crystal is so anisotropic that the film is calculated from the whole tensor of ε, and not from its mean. The film's value is the daylight that passes through flat grains which are much wider than the wavelength, averaged over all their orientations, for unpolarised light that falls face on. A single crystal 10 nm thick would pass 42 to 59%, depending on its orientation. A film whose grains are far smaller than its thickness would pass 52%, by Bruggeman's effective medium. We haven't tested either model of the grains against a measured film, and grains of a size between them can give a value outside both.", "The free electrons' plasma energy is 3.73 eV (4.4 along a, 4.6 along b and 0.8 along c). The plasmon is given for light polarised along b, where the crystal conducts best. That polarisation's ε₁ first rises through zero at 1.54 eV, but with an ε₂ of 5.2 that is too damped to count as a plasmon. The lowest zero that is sharp, or has little loss, is the plasmon at 14.30 eV.", "Up to 8 eV, the mean ε₂ of the transitions between bands has local peaks of 14 at 1.0 eV and 8.2 at 2.8 eV. For light polarised along b, the ε₂ of the transitions between bands is already over 1 at 0.3 eV, the lowest energy that is looked at, so no onset is given. A clear window, in which it stays under 1 just above the plasmon, is looked for only where the plasmon lies under 5 eV.", "At 633 nm, by axis, ε is −5.3 + 5.2i along a, 2.2 + 8.2i along b and 9.9 + 1.8i along c. Depending on the polarisation, it reflects 60% along a, 35% along b and 27% along c, a contrast of 33 points.", "Between 0.5 and 5 eV, a small sphere of it in water absorbs with its most prominent peak at 3.26 eV, where its cross-section for each volume is 50 μm² per μm³ and ε is −2.2 + 3.7i for the polarisation that absorbs most. The sphere's plasmon needs ε₁ near −3.5 and a small ε₂.", "From 0.37 eV to 1.96 eV the crystal is hyperbolic: ε₁ is negative for one polarisation and positive for another, and in both larger in size than ε₂. The loss matters least at 0.60 eV, where ε is −26 + 24i along a, −58 + 17i along b and 5.7 + 1.2i along c. Its lower end is set by the positive ε₁, and just beyond it ε is 2.7 + 3.0i along c. Its upper end is set by the negative ε₁, and just beyond it ε is −5.1 + 5.2i along a."]}, "run_times": {"this_property": ["r²SCAN+rVV10 single point with independent-particle optics (8 atoms, 240 k-points, 84 empty bands, k·p interpolation between the k-points): 58 min on 4 vCPUs (AMD EPYC)."]}}